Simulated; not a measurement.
{"formula": "RbAg3S2", "space_group": "C2/m", "property": "point defect", "of": {"defect": "Cl on S's site", "site": ["S", "4i", 0.4805, 0, 0.773]}, "method": {"name": "r²SCAN supercell at one k-point, searched from several starting structures in PBEsol, corrected for its size, and set against HSE06's band edges", "program": "VASP 6.6.1, with our DFT code for the band edges and the permittivity, and pydefect 0.10.1 for the correction"}, "notes": ["Cl₂ is taken as no richer than at 1000 K and 1 bar, and all else is at 0 K.", "Only the nearest neighbours are listed, so longer bonds may be left out.", "The remaining notes are on the crystal's structure and ground state.", "r²SCAN puts Cu's and Ag's filled d levels too high, so such a compound's gap is typically 0.6 to 1.1 eV too narrow, and can close."], "caution": "The crystal's structure or ground state is in some doubt; see the notes after the results.", "structure": {"cell": {"a": 16.073, "b": 4.298, "c": 8.858, "beta": 114.34}, "sites": [["Rb", "4i", 0.1329, 0, 0.0414], ["Ag", "4i", 0.0604, 0, 0.4054], ["Ag", "4i", 0.3111, 0, 0.5865], ["Ag", "4i", 0.4025, 0, 0.3493], ["S", "4i", 0.1967, 0, 0.704], ["S", "4i", 0.4805, 0, 0.773]], "relaxed_in": "r²SCAN", "starting_structure": "a calculated one from the Materials Project"}, "values": {"host_band_gap_eV": 1.15, "stable_charges": [1, 0], "transition_levels": [{"charges": "+1/0", "above_valence_band_eV": 1.12, "below_conduction_band_eV": 0.02, "kind": "shallow donor"}], "formation_energy_with_fermi_level_at_valence_band_top_eV": {"+1": 0.57, "0": 1.69, "-1": 3.06}, "formation_energy_with_fermi_level_in_mid_gap_eV": 1.14, "growth_for_these_energies": {"favours_the_defect": "most", "chemical_potentials_from_elements_at_0_K_eV": {"Cl": -2.63, "S": -0.6}, "in_equilibrium_with": ["the phases into which the crystal would decompose, in its place", "elemental Ag", "solid RbAgS from Alexandria", "solid RbCl from the Materials Project"]}}, "ground_state": {"method": "r²SCAN", "program": "our DFT code", "energy_above_hull_meV_per_atom": 9, "magnetic_order": "none"}, "notes_on_the_results": {"notes": ["Charges from +1 to −1 were calculated, in a supercell of 48 atoms whose images lie 9.8 Å apart. There, at one mean-value k-point, away from Γ, VASP relaxed ten defect structures with PBEsol, and then, with r²SCAN, the best at each charge that the defect held. A relaxation stops, often at its first step in the second functional, once it is predicted to gain under 4 meV more in the first or 8 meV in the second, and that gain is counted. One that runs out of steps may have up to 50 meV left. The size correction (after Kumagai and Oba) uses a static permittivity of 10.2 to 16.2 by axis. Of two sites it is on the one that is lowest at a charge of +1, by 0.05 eV in PBEsol. Its other charges were started only there, and on another site its levels may differ.", "Aligned by the mean electrostatic potential, HSE06's valence-band top lies 0.45 eV below r²SCAN's, and its conduction-band bottom 0.13 eV above r²SCAN's, whose gap is 0.57 eV with the supercell's settings. Unless it is said below, a deep level stays put while those edges move, so its depth changes by that edge's shift.", "The level (+1/0) is shallow: no deeper state of its electron was found by a search that began in PBEsol, and a hydrogen-like model with a calculated band mass of 0.26 free-electron masses binds it by roughly 0.021 eV. No negative state was found to be stable in the gap (though the crossing (+1/−1) lies only 0.10 eV inside the conduction band).", "At a charge of +1, it has 5 Ag at 2.82 to 3.39 Å and 4 Rb at 3.33 to 3.63 Å, where S had 5 Ag at 2.53 to 3.43 Å and 4 Rb at 3.39 to 3.62 Å.", "At a charge of −1 it or the atoms near it can rearrange, but the best such structure that was found misses being stable by 0.23 eV where it comes nearest: it has 4 Ag at 2.95 to 3.13 Å, 4 Rb at 3.11 to 3.34 Å and 1 S at 3.34 Å, where S had 4 Ag at 2.53 to 2.59 Å and 2 Rb at 3.39 Å, and lies 0.8 Å off the site.", "These energies put the crystal 9 meV per atom above its competing phases of other formulas, which is within the functional's error, so it is taken as level with them, which narrows the chemical potentials' range or fixes them.", "The remaining notes are on the crystal's structure and ground state.", "Another structure of this formula, one from OQMD in space group P-3m1, lies 6 meV per atom below the crystal."], "on_the_method": {"known_error": "Twenty donors' levels were 0.15 eV from measured ones on average, but the seven deeper than 0.1 eV were 0.4 off and the worst 1.4; formation energies were 0.5 eV off for Schottky and Frenkel pairs, nearly all in halides, and a like calculation of neutral oxygen vacancies was 0.8 eV off."}}, "run_times": {"this_property": ["Our DFT code, r²SCAN single point (12 atoms, 36 k-points): 8 s on 4 vCPUs (AMD EPYC).", "Our DFT code, HSE06 single point with band energies (12 atoms, 60 k-points, bands at 3 k-points): 2.3 min on 16 vCPUs (AMD EPYC).", "Our DFT code, r²SCAN single point with band energies (12 atoms, 80 k-points, bands at 4 k-points): 14 s on 4 vCPUs (AMD EPYC).", "Our DFT code, r²SCAN DFPT Γ-point phonons, permittivity and Born charges with their ground state (12 atoms, 144 k-points, 576-point k-mesh for the density and further k-points of its own for the field's response): 3.9 min on 16 vCPUs (AMD EPYC).", "pydefect, finite-size charge corrections, 9 runs: 2 to 3 s each on 4 vCPUs (AMD EPYC), summing to 20 s.", "Its runs, timed or not, include those on the perfect crystal, and any on an element, but not those behind its hull of competing phases."]}}